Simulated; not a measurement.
{"formula": "SeO2", "space_group": "Pmc2_1", "property": "effective masses", "method": {"name": "r²SCAN+rVV10 without spin–orbit coupling or phonons, as the bare bands' conductivity masses, averaged over each edge's carriers at 300 K", "program": "The DFT code and BoltzTraP2 26.3.1", "known_error": "We have no test on bands as narrow as its holes', whose masses depend strongly on the functional, and whose real carriers often hop as small polarons, while in our tests the electrons' masses of 12 semiconductors were 8% off HSE06's."}, "notes": ["A carrier's mass is the harmonic mean over directions.", "The distance to the next band is the least at one k-point, among the states within 0.1 eV of the edge.", "Coordinates of k are in the reciprocal axes of the conventional cell.", "The remaining notes are on the crystal's structure and ground state.", "A crystal with this formula and space group has been made, but this one began from another, predicted structure, and needn't have the same arrangement of atoms.", "The gap in r²SCAN+rVV10 is typically 20 to 30% too narrow, by our tests."], "caution": "The crystal's structure or ground state is in some doubt; see the notes after the results.", "values": {"electron_mass_mₑ": 1.0, "electron_masses_by_direction_mₑ": {"along a": 0.46, "along b": 1.4, "along c": 7.4}, "electron_density_of_states_mass_mₑ": 2.1, "effective_density_of_conduction_states_at_300_K_per_cm3": 7.6e+19, "conduction_bottom_at": "near k = (0, 0.05, 0)", "distance_to_the_next_conduction_band_eV": 0.0, "hole_mass_mₑ": 4.4, "hole_masses_by_direction_mₑ": {"along c": 3.7, "along b": 4.5, "along a": 5.2}, "hole_density_of_states_mass_mₑ": 5.5, "effective_density_of_valence_states_at_300_K_per_cm3": 3.2e+20, "valence_top_at": "near k = (0.5, 0.14, 0)", "distance_to_the_next_valence_band_eV": 0.0}, "structure": {"cell": {"a": 5.081, "b": 4.496, "c": 14.603}, "sites": [["Se", "2a", 0, -0.0423, 0], ["Se", "2a", 0, 0.5254, 0.2521], ["Se", "2b", 0.5, 0.0875, 0.8103], ["Se", "2b", 0.5, 0.335, 0.0629], ["O", "2a", 0, 0.1737, 0.2781], ["O", "2a", 0, 0.3976, 0.52], ["O", "2b", 0.5, -0.0574, 0.9124], ["O", "2b", 0.5, 0.5252, 0.6658], ["O", "4c", 0.249, 0.0593, 0.0831], ["O", "4c", 0.2502, 0.6367, 0.3327]], "relaxed_in": "r²SCAN+rVV10", "starting_structure": "a calculated one from the Alexandria database"}, "ground_state": {"method": "r²SCAN+rVV10", "program": "dft", "energy_above_hull_meV_per_atom": 0, "magnetic_order": "none"}, "notes_on_the_results": {"notes": ["The remaining notes are on the crystal's structure and ground state.", "The crystal's relaxation moved far from the starting structure."]}, "run_times": {"this_property": ["r²SCAN+rVV10 single point with band energies, 6 runs (24 atoms, 32 k-points): from 14 s (bands at 44 k-points) to 51 s (bands at 256 k-points) on 16 vCPUs (AMD EPYC), summing to 3.8 min.", "r²SCAN+rVV10 single point with band energies (24 atoms, 32 k-points, bands at 1 k-point): 21 s on 4 vCPUs (AMD EPYC).", "BoltzTraP2, band interpolation and Boltzmann transport (24 atoms, 13 bands, 578 irreducible k-points): 15 s on 4 vCPUs (Intel Xeon).", "Together these used 63 vCPU-minutes."]}}